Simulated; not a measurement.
{"formula": "ZnV2O2F8", "space_group": "P-1", "property": "Seebeck coefficient against doping and temperature", "of": {"carriers": "holes"}, "method": {"name": "Boltzmann equation at a constant relaxation time, on HSE06's bands with spin–orbit coupling", "program": "The DFT code and BoltzTraP2 26.3.1", "known_error": "In our only tests with gaps over 1 eV in r²SCAN, on three oxides and TiCoSb, whose gaps reach 2.2 eV, it fell short of all 14 measured coefficients, typically by a third. Our tests had bands that were fitted to HSE06's levels at fewer k-points."}, "notes": ["Each mass is that of one parabolic band with as many holes and the same conductivity or Seebeck coefficient.", "The values without an axis are for grains of all orientations side by side. In so low a symmetry the axes are the conductivity's principal ones, which are found anew at each doping and temperature.", "While one sign of carrier conducts, the coefficient depends on how the relaxation time changes with energy, and not on its length. The second set of values has scattering in proportion to the density of states, which in doped crystals missed measurements by more, nearly always falling short, and sometimes had the wrong sign.", "Doping only moves the Fermi level in the static crystal's bands, which is crude at 10²¹ per cm³. Phonon drag and polarons are left out, and whether the crystal can be so doped or so heated isn't calculated.", "The remaining notes are on the crystal's structure and ground state.", "In our tests on thirteen oxides of pentavalent V, the gap in r²SCAN was from 13% narrower than the measured one to 30% wider, and more often wider."], "caution": "Some of these results are doubtful; see the notes after them.", "values": {"net_doping_per_cm3": [1e+18, 1e+19, 1e+20, 1e+21], "seebeck_coefficient_microvolt_per_K": {"300 K": [815, 617, 418, 222], "600 K": [870, 671, 473, 274], "900 K": [900, 702, 504, 305]}, "seebeck_coefficient_with_scattering_by_density_of_states_microvolt_per_K": {"300 K": [776, 577, 380, 189], "600 K": [860, 662, 464, 268], "900 K": [903, 704, 506, 309]}, "seebeck_coefficient_by_axis_microvolt_per_K": {"best conducting": {"300 K": [802, 604, 406, 209], "600 K": [866, 667, 469, 272], "900 K": [900, 702, 504, 305]}, "second": {"300 K": [822, 623, 425, 227], "600 K": [865, 667, 468, 268], "900 K": [894, 695, 497, 298]}, "third": {"300 K": [844, 645, 447, 251], "600 K": [889, 690, 492, 292], "900 K": [913, 715, 516, 316]}}, "conductivity_over_relaxation_time_1e18_per_ohm_m_s": {"300 K": [0.0022, 0.022, 0.21, 2.0], "600 K": [0.0013, 0.013, 0.13, 1.2], "900 K": [0.00096, 0.0096, 0.096, 0.93]}, "conductivity_over_relaxation_time_by_axis_1e18_per_ohm_m_s": {"best conducting": {"300 K": [0.0033, 0.033, 0.33, 3.0], "600 K": [0.0018, 0.018, 0.18, 1.7], "900 K": [0.0013, 0.013, 0.13, 1.3]}, "second": {"300 K": [0.0022, 0.022, 0.22, 2.0], "600 K": [0.0014, 0.014, 0.13, 1.3], "900 K": [0.00097, 0.0097, 0.097, 0.93]}, "third": {"300 K": [0.00096, 0.0096, 0.095, 0.92], "600 K": [0.0007, 0.007, 0.07, 0.68], "900 K": [0.00056, 0.0056, 0.056, 0.55]}}, "fermi_level_below_the_valence_band_top_eV": {"300 K": [-0.19, -0.13, -0.07, -0.01], "600 K": [-0.44, -0.32, -0.2, -0.08], "900 K": [-0.7, -0.52, -0.34, -0.16]}, "conductivity_mass_in_electron_masses": {"300 K": [13, 13, 13, 14], "600 K": [22, 22, 22, 23], "900 K": [29, 29, 29, 30]}, "seebeck_mass_in_electron_masses": {"300 K": [12, 12, 12, 12], "600 K": [9.2, 9.2, 9.2, 8.9], "900 K": [7.8, 7.8, 7.8, 7.6]}, "highest_power_factor_over_relaxation_time_1e10_W_per_m_K2_s": {"300 K": 9.7, "600 K": 9.3, "900 K": 8.6}, "doping_at_that_power_factor_per_cm3": {"300 K": 1e+21, "600 K": 1e+21, "900 K": 1e+21}, "seebeck_coefficient_at_that_power_factor_microvolt_per_K": {"300 K": 222, "600 K": 274, "900 K": 305}, "gap_of_these_bands_eV": 5.32}, "structure": {"cell": {"a": 5.179, "b": 5.351, "c": 6.692, "alpha": 78.01, "beta": 80.04, "gamma": 74.88}, "sites": [["Zn", "1a", 0, 0, 0], ["V", "2i", 0.3657, 0.3536, 0.2285], ["O", "2i", 0.3658, 0.301, 0.4651], ["F", "2i", 0.1, 0.6567, 0.1935], ["F", "2i", 0.1221, 0.1752, 0.195], ["F", "2i", 0.3702, 0.9283, 0.8461], ["F", "2i", 0.3895, 0.4503, 0.8652]], "relaxed_in": "r²SCAN+rVV10", "starting_structure": "a guess, made by putting other elements into another crystal's structure, and relaxing or resizing it with learned potentials"}, "ground_state": {"method": "r²SCAN+rVV10", "program": "dft", "energy_above_hull_meV_per_atom": 0, "magnetic_order": "none"}, "notes_on_the_results": {"notes": ["The holes are so heavy that they may hop rather than move in bands, which the calculation assumes.", "HSE06's levels were calculated at every k-point. A rough fit to them, from r²SCAN's bands, served only to choose the first of those k-points.", "The bands have a gap of 5.32 eV, against a gap of 3.55 eV in r²SCAN with spin–orbit coupling.", "Within 0.3 eV of their top, the valence bands have maxima at the zone-boundary point k = (0.5, 0, 0) (one valley), at the zone-boundary point k = (0, 0.5, 0.5) (one valley, 0.01 eV lower), at Γ (one valley, 0.06 eV lower), at a point near k = (0.47, 0.4, 0.65) (2 valleys, 0.09 eV lower) and further off at other points. Here k is in the reciprocal axes of the conventional cell. Valleys with a barrier of under 15 meV between them count as one. Where two bands cross, the interpolation can make the crossing look like a valley.", "The sums count the calculated bands' states within 1.2 eV of the band edges, with BoltzTraP2's limit on the Fermi function's argument (fd._FD_XMAX) set to 60. For the second set, our script finds the mean squared velocity at each energy in bins of 0.005 meV, on up to eight randomly shifted k-meshes.", "BoltzTraP2 interpolated the bands from 123 k-points that symmetry leaves distinct, and misses further points near the edges by about 1 meV. As a check, the sums were repeated with those further points in the interpolation, with other random shifts. That changes the given tables of Seebeck coefficients and conductivities by 2% or less, with a coefficient's size taken as at least 86 μV/K and at most 500.", "The highest power factor is sought among the dopings of 10¹⁷ to 10²¹ per cm³ that give the coefficient the carriers' own sign, and leave the Fermi level within 0.5 eV of the gap. At 300, 600 and 900 K it is still rising at one of those limits.", "The remaining notes are on the crystal's structure and ground state.", "The crystal's relaxation moved far from the starting structure."]}, "run_times": {"this_property": ["r²SCAN single point (13 atoms, 60 k-points): 8 s on 4 vCPUs (AMD EPYC).", "r²SCAN single point (13 atoms, 245 k-points): 11 s on 16 vCPUs (AMD EPYC).", "r²SCAN single point with band energies (13 atoms, 60 k-points, bands at 195 k-points): 9 s on 16 vCPUs (AMD EPYC).", "r²SCAN single point with band energies (13 atoms, 60 k-points, bands at 51 k-points): 20 s on 4 vCPUs (AMD EPYC).", "r²SCAN+SOC single point with band energies, 4 runs (13 atoms, 60 k-points): from 12 s (bands at 14 k-points) to 27 s (bands at 123 k-points) on 16 vCPUs (AMD EPYC), summing to 69 s.", "Gaussian-process model of a hybrid's correction to the bands, 5 runs: 1 to 3 s each on 4 vCPUs (AMD EPYC), summing to 10 s.", "HSE06+SOC single point with band energies, 4 runs (13 atoms, 24 k-points, light settings): from 66 s to 88 s (both of those: bands at 14 k-points) on 16 vCPUs (AMD EPYC), summing to 5.2 min.", "HSE06+SOC single point with band energies (13 atoms, 24 k-points, bands at 163 k-points, light settings): 25 min on 16 vCPUs (Intel Xeon).", "BoltzTraP2, band interpolation and Boltzmann transport, 2 runs (13 atoms, 16 bands): 22 s (163 irreducible k-points) and 23 s (123 irreducible k-points) on 4 vCPUs (AMD EPYC).", "BoltzTraP2, band interpolation and search for valleys (13 atoms, 16 bands, 123 irreducible k-points): 3 s on 4 vCPUs (AMD EPYC).", "Together these used 8.5 vCPU-hours."]}}